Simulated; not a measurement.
{"property": "XPS core-level shifts at a defect", "host": "zinc-blende ZnS", "formula": "ZnS", "space_group": "F-43m", "defect": "a vacancy of S", "symbol": "v_S(+2)", "charge": 2, "series": ["Core-level shifts of the host's atoms around native defects in zinc-blende ZnS"], "method": "Every value is calculated by DFT, and not measured, in the plane-wave PAW program VASP 6.6.1. The cell has 216 sites, on a lattice from r²SCAN in our DFT code, with one mean-value k-point, a cutoff of 320 eV, a finer grid for the density than usual and the PAW files S_GW and Zn. The start is the lowest state of this charge in an earlier search of many sites, shapes and spins, in r²SCAN and HSE06. Its relaxation is in the meta-GGA r²SCAN, as a closed shell. That state's bonds, charges and core levels are used to choose at most three atoms, within 5.5 Å of the defect. On that structure, r²SCAN, the screened hybrid HSE06 and the GGA PBEsol give each one's binding energy as the difference of two total energies (ΔSCF), without and with a whole core hole. Its electron leaves the cell, the valence electrons relax, and the atoms and the other core electrons are held. The hole has no spin, and there is no spin–orbit coupling. Such an energy holds a constant of the PAW file, so only its shift is given, from a reference in the same supercell. Our own code aligns each cell with the perfect one by its far atoms' core levels, and takes out the potential of a charged defect's images, as Kumagai and Oba's point charges (Phys. Rev. B 89, 195205) in the crystal's calculated static permittivity. Bader charges are from critic2, with the smooth valence density summed in the whole density's basins, so they can differ from all-electron ones. The warm-ups start from neutral atoms' density, which in a charged cell draws a harmless warning from VASP's mixer (BRMIX).", "definitions": "A positive shift is to a higher binding energy. It's that between two peaks of one sample, with one Fermi level, in the limit of few defects. A defect that moves the Fermi level also moves all the peaks together, which isn't counted. A charged defect's own potential is counted, with no screening by free carriers or by a nearby defect of the other sign. The initial-state part is from the Kohn–Sham core level in the ground state, and the screening part is the rest, which is negative where the electrons screen the hole better than at the reference. The final state is the one that an SCF with a closed shell reached, and there are no satellites, widths or intensities. Few atoms lie beside a dilute defect, so a shift doesn't show that its peak could be seen. A small v is a vacancy.", "lab_check": "This method missed its lab check, whose mark was a mean miss of 25%. On 36 shifts of a host's atom with one or two known bonds changed, r²SCAN's mean miss was 0.63 eV, or 56% of the measured shifts' mean size (59% in HSE06 and 52% in PBEsol). Of the 34 that were measured at 0.3 eV or more, it gave 33 the right sign and 1 almost no shift, but it gave the smaller shift of Si–H in silicon the wrong sign. All are lines of O, C, Si, Ge or As, so no metal's line was checked, and none was measured at a lone defect in a bulk crystal. They are of the same bond at a surface, at an interface or in a film, where its strain, screening and charge differ. Our shift was too large in 13 of the 14 where our defect was charged (mostly O–H), and too small in 15 of the 22 where it was neutral. On 6 shifts between two forms of a guest, mostly in heavily doped or implanted samples, r²SCAN's mean miss was 2.55 eV (89%), with every sign right. Most of that miss is from two shifts in SiO₂ between forms of opposite charge, which it made about 2.5 times too large.", "known_error": "In our tests in r²SCAN, a cell about twice as large moved 35 shifts at 16 charged defects by a mean 0.02 eV (1.5% of their mean size) and at most 0.08, and 12 shifts at 6 neutral ones by a mean 0.04 eV (6%) and at most 0.15, at a deep defect in silicon. A cutoff of 600 eV with harder PAW files for the light elements moved 20 shifts by a mean 0.01 eV (0.7%). Like atoms' core levels in the perfect cells differ by up to 0.04 eV, and mostly by under 0.01, so a shift of under 0.1 eV means little. Searching 61 defects again, with three times the random moves, found a lower state at 7 of their 183 stable charges (4%).", "notes": ["In our tests on a few gas molecules, the frozen core of this PAW file for S made S 2p shifts about 6% larger than all-electron ΔSCF's in PySCF."], "lines": [{"line": "Zn 2p", "atom": "Zn3", "which": "the Zn whose bonds the defect changes most, or one of several such, which is on or near a site of its own, 2.9 Å from the nearest part of the defect", "neighbours_in_r²SCAN": "3 S at 2.25 Å", "Bader_charge_in_r²SCAN_e": 0.91, "against": "the line of Zn in the perfect crystal", "shift_eV": {"r²SCAN": 1.37, "HSE06": 1.42, "PBEsol": 1.29}, "agreement_between_methods": "The three methods agree on the sign. They span 0.13 eV, or 10% of their mean size.", "parts_in_r²SCAN_eV": {"initial_state": 1.36, "screening": 0.01}, "alignment_and_images_included_in_r²SCAN_eV": 0.5, "reference_sites_in_r²SCAN": [{"neighbours": "4 S at 2.33 Å", "Bader_charge_e": 0.94}]}, {"line": "S 2p", "atom": "S5", "which": "of the S at and around the defect, the one with the largest initial-state shift, which is on or near a site of its own, 3.8 Å from the nearest part of the defect", "neighbours_in_r²SCAN": "4 Zn at 2.25 to 2.38 Å", "Bader_charge_in_r²SCAN_e": -0.93, "against": "the line of S in the perfect crystal", "shift_eV": {"r²SCAN": 0.88, "HSE06": 0.9, "PBEsol": 0.84}, "agreement_between_methods": "The three methods agree on the sign. They span 0.06 eV, or 7% of their mean size.", "parts_in_r²SCAN_eV": {"initial_state": 0.88, "screening": 0.0}, "alignment_and_images_included_in_r²SCAN_eV": 0.49, "reference_sites_in_r²SCAN": [{"neighbours": "4 Zn at 2.33 Å", "Bader_charge_e": -0.94}]}], "structure_in_r²SCAN": {"shape": "A 4-fold site of S is empty.", "largest_force_eV_per_Å": 0.03, "triplet_above_the_closed_shell_at_this_structure_and_k_point_eV": 2.82, "nearest_and_most_shifted_atoms": {"columns": "atom, x, y and z (Å from the defect's middle), Bader charge (e), and initial-state shift (eV; S 2p and Zn 2p) from its own site in the perfect crystal, or for one of the defect's own atoms from its reference", "rows": ["Zn1 -1.685 -1.685 -1.685 +0.91 +1.36", "Zn2 1.685 1.685 -1.685 +0.91 +1.36", "Zn3 1.685 -1.686 1.684 +0.91 +1.36", "Zn4 -1.685 1.685 1.686 +0.91 +1.36", "S5 2.711 0.029 2.711 -0.93 +0.88", "S6 -2.711 0.030 -2.711 -0.93 +0.88", "S7 -2.711 2.712 -0.029 -0.93 +0.88", "S8 0.030 -2.711 -2.711 -0.93 +0.88", "S9 2.712 -0.029 -2.711 -0.93 +0.88", "S10 0.030 2.712 2.711 -0.93 +0.88", "S11 -2.712 -2.711 0.030 -0.93 +0.87", "S12 2.712 2.711 0.030 -0.93 +0.88", "S13 -0.029 2.711 -2.712 -0.93 +0.88", "S14 -0.029 -2.712 2.712 -0.93 +0.87", "S15 2.711 -2.712 -0.030 -0.93 +0.88", "S16 -2.711 -0.030 2.712 -0.93 +0.87"]}, "primitive_cell_Å": ["2.6951 -2.6951 0.0000", "-2.6951 0.0000 -2.6951", "2.6951 2.6951 0.0000"], "supercell_matrix": [[-3, 0, 3], [-3, 0, -3], [-3, -6, -3]], "nearest_image_Å": 16.2}, "run_times": ["r²SCAN relaxation in VASP, with core levels and a triplet's single point (215 atoms): 2,072 s on 16 vCPUs (AMD EPYC).", "r²SCAN relaxation of the perfect cell in VASP, with core levels (216 atoms): 794 s on 16 vCPUs (Intel Xeon).", "r²SCAN single point in VASP, and its Bader charges in critic2, 2 runs (215 to 216 atoms): 1,060 to 1,267 s each on 16 vCPUs (Intel Xeon).", "r²SCAN single points without a core hole and with each, in VASP, from a semilocal warm-up, 3 runs (215 to 216 atoms): 1,336 to 2,543 s each on 16 vCPUs (AMD EPYC, Intel Xeon).", "HSE06 single point without a core hole, in VASP, from a semilocal warm-up, 2 runs (215 to 216 atoms): 3,442 to 4,657 s each on 16 vCPUs (AMD EPYC, Intel Xeon).", "HSE06 single point with a core hole, in VASP, from a semilocal warm-up, 4 runs (215 to 216 atoms): 3,705 to 4,258 s each on 16 vCPUs (AMD EPYC, Intel Xeon).", "PBEsol single points without a core hole and with each, in VASP, from a semilocal warm-up, 3 runs (215 to 216 atoms): 1,178 to 1,504 s each on 16 vCPUs (AMD EPYC, Intel Xeon).", "PBEsol single point without a core hole, in VASP, from a semilocal warm-up (216 atoms): 475 s on 16 vCPUs (AMD EPYC)."]}